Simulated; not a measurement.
{"formula": "GdTi2O5", "space_group": "Pbam", "property": "phonon spectrum", "method": {"name": "harmonic phonons by finite displacements in r²SCAN+U", "program": "The DFT code for the forces and phonopy 4.13 for the interpolation, with our own scripts for the force constants and sums", "known_error": "In our tests of r²SCAN on magnetic insulators, mostly with a U, the highest optical frequency at Γ, without any longitudinal shift, was typically 1% from the measured one and at worst 35% (17 crystals), and the entropy, which lacks the spins' part, up to 22% too low (4)."}, "notes": ["The force constants are from frozen waves at 8 distinct wavevectors, on a superlattice that is at least 11 Å across.", "Its magnetic state has less symmetry than its space group, as has any distortion that comes with it, which can split modes, and where it makes two kinds of one named point, the softer is listed.", "The LO–TO splitting is from Born charges and ε∞ found by perturbation theory with PBEsol+U, on the crystal as relaxed in PBEsol+U, with a U of 4 eV on Ti, so the longitudinal modes and the highest frequency are less sure than the rest.", "The optical frequencies at Γ are without the shift of the longitudinal modes.", "The sums over the modes are given whether or not the crystal survives to each temperature, and leave out anharmonicity, thermal expansion and the spins' part.", "An instability between the calculated wavevectors could be missed, as could a weak one to a uniform strain.", "The Debye temperature is that of a Debye spectrum with the same mean frequency, and can lie far from the usual one, which rests on the sound waves.", "The dispersion's lines are in the reciprocal axes of the conventional cell, and run from Γ up to the wave that doubles the primitive cell. A point with * is interpolated, which is least sure for the lowest branches, and can make a real mode imaginary. At ζ = 0 the longitudinal modes have their shift for that direction. The moments make some equivalent directions unlike. Each line is only one of those, and its indices don't say which. Only the lowest and the highest modes are listed, and … stands for the rest.", "Wavevectors q are in the reciprocal axes of the conventional cell.", "The remaining notes are on the crystal's structure and ground state.", "In our tests on oxides, the gap in r²SCAN with a U missed measured ones by 0.5 eV on average, and was about as often too wide as too narrow.", "r²SCAN+U can choose the wrong magnetic order, or give one to a crystal that really has none."], "caution": "The crystal's structure or ground state is in some doubt; see the notes after the results.", "values": {"has_imaginary_modes": false, "highest_frequency_cm-1": 850, "optical_frequencies_at_gamma_cm-1": [72, 92, 97, 102, 105, 109, 118, 124, 132, 132, 136, 140, 143, 147, 147, 153, 162, 169, 170, 181, 195, 199, 201, 211, 221, 223, 226, 233, 233, 243, 249, 265, 268, 272, 272, 275, 291, 296, 306, 314, 319, 320, 321, 348, 350, 357, 365, 366, 373, 374, 382, 394, 397, 406, 413, 414, 417, 418, 425, 431, 432, 438, 445, 447, 448, 448, 461, 477, 478, 483, 489, 491, 494, 502, 504, 506, 515, 553, 559, 565, 588, 598, 602, 619, 626, 652, 678, 678, 742, 793, 802, 810, 836], "highest_longitudinal_frequency_at_gamma_cm-1": 850, "frequencies_at_zone_boundary_cm-1": {"q = (0, 1/2, 0)": [53, 53, 68, 68, 91, 91, 101, 101, 113, 113, 122, 122, 137, 137, 138, 138, 143, 143, 171, 171, 177, 177, 194, 194, 198, 198, 205, 205, 228, 228, 245, 245, 246, 246, 257, 257, 287, 287, 289, 289, 300, 300, 308, 308, 325, 325, 348, 348, 368, 368, 370, 370, 387, 387, 389, 389, 418, 418, 421, 421, 423, 423, 439, 439, 448, 448, 451, 451, 461, 461, 468, 468, 500, 500, 509, 509, 510, 510, 536, 536, 554, 554, 566, 566, 617, 617, 627, 627, 670, 670, 746, 746, 797, 797, 828, 828], "q = (1/2, 1/2, 0)": [69, 69, 80, 80, 88, 88, 89, 89, 112, 112, 131, 131, 133, 133, 135, 135, 162, 162, 179, 179, 184, 184, 192, 192, 196, 196, 212, 212, 224, 224, 232, 232, 240, 240, 247, 247, 286, 286, 291, 291, 299, 299, 308, 308, 325, 325, 354, 354, 366, 366, 375, 375, 380, 380, 382, 382, 410, 410, 416, 416, 426, 426, 435, 435, 439, 439, 458, 458, 461, 461, 475, 475, 506, 506, 508, 508, 525, 525, 536, 536, 540, 540, 565, 565, 614, 614, 627, 627, 645, 645, 724, 724, 818, 818, 825, 825], "q = (1/2, 0, 0)": [71, 71, 72, 72, 88, 88, 103, 103, 112, 112, 130, 130, 133, 133, 146, 146, 159, 159, 159, 159, 172, 172, 188, 188, 192, 192, 207, 207, 229, 229, 234, 234, 249, 249, 251, 251, 269, 269, 296, 296, 308, 308, 309, 309, 330, 330, 347, 347, 357, 357, 361, 361, 384, 384, 401, 401, 403, 403, 419, 419, 422, 422, 434, 434, 444, 444, 447, 447, 455, 455, 471, 471, 486, 486, 493, 493, 518, 518, 541, 541, 556, 556, 561, 561, 613, 613, 623, 623, 666, 666, 721, 721, 810, 810, 834, 834], "q = (0, 0, 1/2)": [74, 75, 91, 98, 99, 104, 106, 106, 112, 116, 123, 125, 132, 134, 137, 141, 142, 148, 163, 172, 186, 191, 195, 195, 200, 203, 204, 220, 239, 247, 249, 249, 249, 255, 258, 264, 265, 266, 274, 280, 296, 307, 312, 318, 318, 334, 337, 352, 356, 366, 371, 374, 376, 384, 386, 391, 398, 403, 412, 422, 423, 432, 436, 438, 440, 454, 455, 456, 459, 460, 460, 463, 468, 479, 501, 506, 507, 519, 549, 553, 562, 563, 575, 585, 594, 603, 644, 646, 666, 668, 700, 711, 791, 802, 809, 830], "q = (1/2, 0, 1/2)": [75, 75, 86, 86, 97, 97, 99, 99, 106, 106, 129, 129, 137, 137, 139, 139, 153, 153, 162, 162, 177, 177, 188, 188, 213, 213, 216, 216, 241, 241, 246, 246, 249, 249, 265, 265, 267, 267, 275, 275, 304, 304, 319, 319, 337, 337, 341, 341, 351, 351, 370, 370, 379, 379, 396, 396, 402, 402, 418, 418, 429, 429, 434, 434, 438, 438, 458, 458, 466, 466, 470, 470, 483, 483, 486, 486, 500, 500, 548, 548, 553, 553, 572, 572, 610, 610, 650, 650, 662, 662, 702, 702, 806, 806, 816, 816], "q = (1/2, 1/2, 1/2)": [81, 81, 81, 81, 91, 91, 101, 101, 117, 117, 118, 118, 120, 120, 149, 149, 168, 168, 177, 177, 183, 183, 187, 187, 207, 207, 209, 209, 215, 215, 253, 253, 266, 266, 270, 270, 280, 280, 294, 294, 301, 301, 310, 310, 326, 326, 329, 329, 351, 351, 377, 377, 390, 390, 399, 399, 410, 410, 411, 411, 420, 420, 434, 434, 442, 442, 451, 451, 458, 458, 469, 469, 478, 478, 511, 511, 532, 532, 541, 541, 548, 548, 556, 556, 625, 625, 628, 628, 655, 655, 708, 708, 810, 810, 813, 813], "q = (0, 1/2, 1/2)": [84, 84, 97, 97, 101, 101, 106, 106, 108, 108, 116, 116, 121, 121, 137, 137, 170, 170, 175, 175, 183, 183, 191, 191, 198, 198, 224, 224, 245, 245, 252, 252, 260, 260, 264, 264, 267, 267, 281, 281, 296, 296, 320, 320, 321, 321, 333, 333, 359, 359, 372, 372, 379, 379, 399, 399, 410, 410, 418, 418, 424, 424, 433, 433, 442, 442, 457, 457, 458, 458, 468, 468, 471, 471, 516, 516, 526, 526, 543, 543, 547, 547, 562, 562, 614, 614, 656, 656, 669, 669, 694, 694, 793, 793, 823, 823]}, "dispersion_cm-1": {"(ζ, 0, 0)": {"ζ = 0": [0, 0, 0, 72, 93, 97, 102, 109, 109, 118, 124, 132, 133, 140, 142, 146, 147, "…", 742, 802, 810, 836, 850], "ζ = 1/4*": [38, 40, 58, 83, 91, 96, 96, 104, 108, 117, 127, 131, 138, 143, 145, "…", 732, 806, 811, 834, 843], "ζ = 1/2": [71, 71, 72, 72, 88, 88, 103, 103, 112, 112, 130, 130, 133, 133, 146, 146, 159, 159, 159, 159, 172, 172, 188, 188, 192, 192, 207, 207, 229, 229, "…", 623, 623, 666, 666, 721, 721, 810, 810, 834, 834]}, "(0, ζ, 0)": {"ζ = 0": [0, 0, 0, 72, 93, 97, 102, 105, 109, 118, 124, 132, 133, 136, 140, 143, 147, "…", 742, 793, 810, 810, 836], "ζ = 1/4*": [32, 36, 65, 71, 88, 94, 98, 101, 105, 113, 118, 134, 136, 138, 138, 139, "…", 745, 794, 802, 819, 834], "ζ = 1/2": [53, 53, 68, 68, 91, 91, 101, 101, 113, 113, 122, 122, 137, 137, 138, 138, 143, 143, 171, 171, 177, 177, 194, 194, 198, 198, 205, 205, 228, 228, "…", 627, 627, 670, 670, 746, 746, 797, 797, 828, 828]}, "(0, 0, ζ)": {"ζ = 0": [0, 0, 0, 72, 93, 97, 102, 105, 109, 118, 124, 132, 133, 136, 143, 147, 147, "…", 742, 793, 802, 810, 836], "ζ = 1/4*": [50, 50, 74, 89, 96, 98, 103, 104, 106, 117, 127, 128, 132, 136, 140, "…", 727, 792, 802, 810, 833], "ζ = 1/2": [74, 75, 91, 98, 99, 104, 106, 106, 112, 116, 123, 125, 132, 134, 137, "…", 711, 791, 802, 809, 830]}}, "density_of_states": {"bin_width_cm-1": 50, "percent_of_modes": [0, 7, 10, 9, 8, 8, 7, 8, 11, 9, 6, 4, 4, 2, 2, 1, 4]}, "mean_frequency_cm-1": 359, "mean_frequency_by_element_cm-1": {"Gd": 120, "Ti": 324, "O": 420}, "debye_temperature_of_the_mean_frequency_K": 688, "widest_gap_cm-1": 45, "branch_groups": [{"branches": 92, "range_cm-1": [0, 746], "kinetic_energy_percent": {"O": 62, "Ti": 25, "Gd": 13}}, {"branches": 4, "range_cm-1": [791, 850], "kinetic_energy_percent": {"O": 82, "Ti": 18}}], "zero_point_energy_meV_per_atom": 66.7, "vibrational_free_energy_meV_per_atom": {"50 K": 67, "100 K": 65, "200 K": 57, "298 K": 41, "600 K": -44, "1000 K": -212}, "vibrational_entropy_J_per_K_mol_atoms": {"50 K": 1.1, "100 K": 4.4, "200 K": 12.2, "298 K": 19.0, "600 K": 34.0, "1000 K": 46.1}, "isochoric_heat_capacity_J_per_K_mol_atoms": {"50 K": 2.6, "100 K": 7.5, "200 K": 15.0, "298 K": 19.1, "600 K": 23.1, "1000 K": 24.3}, "isochoric_specific_heat_at_298_K_J_per_g_K": 0.458, "mean_on_site_force_constant_N_per_m": {"Gd": 168, "Ti": 371, "O": 197}, "rms_displacement_along_one_axis_at_298_K_Å": {"Gd": 0.07, "Ti": 0.064, "O": 0.084}, "rms_displacement_along_one_axis_at_0_K_Å": {"Gd": 0.032, "Ti": 0.038, "O": 0.057}, "rms_displacement_by_axis_at_298_K_Å": {"Gd": {"a": 0.075, "b": 0.063, "c": 0.071}, "Ti": {"a": 0.065, "b": 0.063, "c": 0.062}, "O": {"a": 0.091, "b": 0.086, "c": 0.075}}}, "structure": {"cell": {"a": 7.611, "b": 8.592, "c": 5.857}, "sites": [["Gd", "4g", 0.1439, 0.331, 0], ["Ti", "4e", 0, 0, 0.2474], ["Ti", "4h", 0.1161, 0.6456, 0.5], ["O", "4f", 0, 0.5, 0.2822], ["O", "4g", 0.1732, 0.0593, 0], ["O", "4h", 0.1633, 0.087, 0.5], ["O", "8i", 0.1088, 0.7905, 0.2501]], "relaxed_in": "r²SCAN+U (U = 1.4 eV on Ti)", "starting_structure": "a guess, made by putting other elements into another crystal's structure, and relaxing or resizing it with learned potentials"}, "ground_state": {"method": "r²SCAN+U", "program": "dft", "energy_above_hull_meV_per_atom": 0, "magnetic_order": "antiferromagnetic", "kind_of_order_is_decided_in_this_method": false}, "notes_on_the_results": {"notes": ["The zone's boundary is listed only where a wave doubles the cell. The softest mode there has 51% of its kinetic energy on Gd, 29% on O and 21% on Ti, and moves the atoms mostly along a. O moves furthest.", "The forces are those of its calculated antiferromagnetic order at 0 K.", "The remaining notes are on the crystal's structure and ground state.", "The magnetic order is undecided, since the lowest states are too close to rank with confidence."]}, "run_times": {"this_property": ["r²SCAN+U single point, 217 runs (spin-polarised): from 2.7 min (32 atoms, 192 k-points) to 13 min (64 atoms, 96 k-points) on 16 vCPUs, summing to 29 h.", "PBEsol+U single point, 2 runs (32 atoms, 24 k-points, spin-polarised): 54 to 57 s each on 4 vCPUs (AMD EPYC).", "PBEsol+U single point (32 atoms, 112 k-points, spin-polarised): 55 s on 16 vCPUs (AMD EPYC).", "PBEsol+U search for the lowest filling of the orbitals (32 atoms, 8 k-points, spin-polarised, light settings): 4.3 min on 4 vCPUs (AMD EPYC).", "PBEsol+U relaxation (32 atoms, 24 k-points, spin-polarised, 6 steps): 34 s on 16 vCPUs (AMD EPYC).", "PBEsol+U single point with band energies, 2 runs (32 atoms, 112 k-points, spin-polarised): 99 s (bands at 77 k-points) and 1.7 min (bands at 21 k-points) on 16 vCPUs (AMD EPYC).", "PBEsol+U DFPT permittivity and Born charges with their ground state (32 atoms, 60 k-points, further k-points of its own for the field's response, spin-polarised): 12 min on 16 vCPUs (AMD EPYC).", "phonopy, phonon spectrum and thermal properties from given force constants (32 atoms): 10 s on 4 vCPUs (AMD EPYC).", "phonopy, phonon density of states from given force constants (32 atoms): 5 s on 4 vCPUs (AMD EPYC).", "phonopy, phonon dispersion from given force constants (32 atoms): 2 s on 4 vCPUs (AMD EPYC).", "Together these used 470 vCPU-hours."]}}